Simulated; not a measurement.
{"formula": "BaBiO3", "space_group": "Pm-3m", "property": "vacancy", "of": {"defect": "O vacancy", "charge": 0}, "method": {"name": "r²SCAN supercell, relaxed in a fixed cell", "program": "dft", "known_error": "In 25 pure metals the vacancy's energy was 0.3 eV from the measured one on average and up to 1.1 eV off, and O's in twelve oxides 0.8 eV and up to 1.9; no alloy or metallic compound was checked, and of magnetic compounds only two oxides, whose O vacancies were 0.3 and 0.9 eV too high."}, "notes": ["It is in a supercell of 50 atoms that repeats every 9.8 Å.", "Its cell was run without spin, so no moment was looked for.", "In the compound the chemical potential of O is at most its element's, and wherever it is lower, the vacancy costs less by as much.", "The values leave out spin–orbit coupling."], "caution": "Some of these results are doubtful; see the notes after them.", "values": {"formation_energy_with_its_atom_put_in_its_element_eV": 1.48, "the_same_with_no_atom_moved_eV": 2.38, "element_as": "O₂ molecules", "change_of_net_moment_muB": null}, "structure": {"cell": {"a": 4.369}, "sites": [["Ba", "1a", 0, 0, 0], ["Bi", "1b", 0.5, 0.5, 0.5], ["O", "3c", 0, 0.5, 0.5]], "relaxed_in": "r²SCAN", "starting_structure": "a calculated one from the Materials Project"}, "ground_state": {"method": "r²SCAN", "program": "dft", "energy_above_hull_meV_per_atom": 27, "magnetic_order": "none"}, "notes_on_the_results": {"notes": ["Another defect let the crystal relax to a form that is 4 meV per atom lower, so the crystal may be unstable, though in a metal so small a gain may come from the sampling of k-points.", "The energy with no atom moved is rough, since it adds the gain by relaxing as found on the relaxation's coarser k-points.", "Relaxing moves the nearest atoms: 2 Bi by 0.12 Å inwards.", "The final run's finer k-points raised the vacancy's energy by 0.17 eV, which is included. The vacancy is set against the supercell relaxed without it, which lies 0.19 eV under the undistorted crystal. A learned potential (PET-OMat) finds the crystal itself ready to distort, as DFT does, so DFT started from the undistorted crystal. Other minima weren't looked for, and one may be lower.", "The remaining notes are on the crystal's structure and ground state.", "The crystal lies 27 meV per atom above another structure of this formula, a measured one (COD 2100570) in space group C2/m.", "By the formula's charges, its Bi has a partly filled s shell, so in the real crystal those ions may split into two valences and open a gap. In our tests BaBiO₃, SrBiO₃ and BiO₂ were metals with one Bi site, but had gaps in lower forms with two."]}, "run_times": {"this_property": ["The learned potential PET-OMat, relaxations of a supercell with a vacancy (49 atoms, 1 defect position): 41 s on 16 vCPUs (AMD EPYC).", "r²SCAN relaxation in a fixed cell, 2 runs (3×3×3 k-mesh): 43 s (50 atoms, 7 steps) and 74 s (49 atoms, 13 steps) on 16 vCPUs (AMD EPYC).", "r²SCAN single point, 2 runs (5 atoms): 7 s (270 k-points) and 32 s (1,800 k-points) on 4 vCPUs (AMD EPYC).", "r²SCAN single point, 3 runs: from 24 s (49 atoms, 3×3×3 k-mesh) to 2.2 min (50 atoms, 180 k-points) on 16 vCPUs (AMD EPYC), summing to 4.7 min.", "Together these used 2.0 vCPU-hours.", "Its runs, timed or not, include those on the perfect crystal, but not any shared ones behind its element's energy."]}}